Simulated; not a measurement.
{"material": "Hf0.5Zr0.5O2 with Ce on 25% of the cation sites, stress-free", "series": ["Hf0.5Zr0.5O2 with n Ce on cation sites, in a cell of 32 formula units, stress-free: the number n changes", "Fluorite oxides with 8 Ce on cation sites, in a cell of 32 formula units, stress-free: the host changes", "Hf0.5Zr0.5O2 with 8 X on cation sites, in a cell of 32 formula units, stress-free: the element X changes"], "method": "Plane-wave PAW DFT in our DFT code, with static nuclei, in a neutral periodic cell of 32 formula units, Hf12Zr12Ce8O64. Structures were searched with the learned potential PET-MAD, which also proposed the steps, and relaxed on r²SCAN+rVV10's forces at the k-point (¼, ¼, ¼). Values in r²SCAN, PBEsol and LDA are each relaxed again in that functional, on its own lattice, and HSE06's are single points on the r²SCAN+rVV10 structures. Energies, gaps and charges are taken on four k-points that include Γ, after a search for lower electronic states, which also tries spin in the main method, and in the others if the gap is narrow. A gap is between the last filled and the first empty level there, a defect's included. The smooth cutoff is centred at 570 eV, or 510 eV in HSE06. The cell's edges are free and its angles held, but for the monoclinic phase's own. The polar phase's long axis is a, its polar and spacer layers alternate along b, and its polar axis is c. Space groups are those of the pure oxides. Each phase was tested for a plateau by relaxing its atoms further, towards 0.001 eV/Å, and then its cell if they moved, and any fall of over 0.5 meV per formula unit was kept. The cations are in one fixed quasi-random arrangement. Coordinations are Hoppe's effective ones, with their weighted bond lengths. The search for the tetragonal phase leans against forms in which Hf and Zr lose their eighth bond, and of two searches for a sevenfold phase, one that keeps it whole is preferred to one that half collapses. Two cells' levels are lined up by the mean electrostatic potential at their O atoms. There is no vibrational, surface or interface energy.", "known_errors": ["The checks against measurements give mean differences, for r²SCAN+rVV10 unless another method is named. Our marks were set beforehand. A value's is in brackets, and changes between compositions or stresses have to be within 50% of their size, with 80% going the right way.", "The polar phase's lattice constants, against measured ones of HfO2 with Ce, Y or Zr and of ZrO2: 0.6% off on 16 values (mark 1%). This met our marks.", "The HSE06 gap, against a film of Hf0.5Zr0.5O2: 6% too high on 1 value (mark 10%). This met our marks.", "The tetragonal phase's energy over the monoclinic's at 0 K, against the heats of that change in hot HfO2 and ZrO2: 28% too high on 2 values (mark 30%); the change is 98% off. This missed our marks.", "Whether the dopants with which one lab found a high remanent polarisation (Y, La, Sr, Ba, Nd, Sm and Er) favour polar over monoclinic HfO2, at 6.25%, more than those with a low one (Al, Ga, In, Mg, Co and Ni): 42 of 42 pairs go the right way. This met our marks. The order within either group wasn't tested.", "Which way HfO2's phases move with more Y, Sr, Ba, Mg or Ce, against experiment: 5 of 6 go the right way. This met our marks. The wrong one is Mg's.", "Other dopants weren't checked, nor the effects of vacancies or strain.", "VASP's r²SCAN+rVV10 differs by 6% on 23 energies (of 36 meV per formula unit on average).", "In undoped crystals, on 33 energies (of 47 meV per formula unit on average), the differences from the RPA are 6% for r²SCAN+rVV10, 33% for r²SCAN, 13% for PBEsol, 35% for LDA and 50% for HSE06.", "A doped cell's stress-free phases are searched twice, the second time harder. So a lower form may remain.", "Another quasi-random arrangement of the dopants changed 84 energies between phases by 24% on average, and 28 meV per formula unit at most."], "energy_over_the_polar_phase_meV_per_formula_unit": {"antipolar orthorhombic (Pbca)": {"r²SCAN+rVV10": -0.9, "r²SCAN": 2.2, "PBEsol": 2.4, "LDA": 2.5, "HSE06": 5.6, "methods_agree_on_the_sign": "too close to tell"}, "tetragonal (P4₂/nmc)": {"r²SCAN+rVV10": 0.9, "r²SCAN": 4.6, "PBEsol": -3.4, "LDA": -19.1, "HSE06": 6.4, "methods_agree_on_the_sign": "no"}}, "lowest_of_these": {"r²SCAN+rVV10": "antipolar or polar or tetragonal (within 2 meV)", "r²SCAN": "polar", "PBEsol": "tetragonal", "LDA": "tetragonal", "HSE06": "polar"}, "r²SCAN+rVV10_over_the_polar_phase_in_two_other_quasi_random_arrangements_searched_once_meV_per_formula_unit": [{"monoclinic": 9.0, "antipolar": -1.8, "tetragonal": -0.3}, {"monoclinic": 6.1, "antipolar": -0.4, "tetragonal": 5.7}], "changes": {"from": "Hf0.5Zr0.5O2, stress-free", "the antipolar orthorhombic (Pbca) phase's energy over the polar phase's, in meV per formula unit": {"r²SCAN+rVV10": 15.9, "r²SCAN": 15.2, "PBEsol": 16.4, "LDA": 18.4, "HSE06": 16.1, "methods_agree_on_the_sign": "yes"}, "the tetragonal (P4₂/nmc) phase's energy over the polar phase's, in meV per formula unit": {"r²SCAN+rVV10": -53.0, "r²SCAN": -51.8, "PBEsol": -53.9, "LDA": -58.3, "HSE06": -47.8, "methods_agree_on_the_sign": "yes"}, "the polar phase's gap, in eV": {"r²SCAN+rVV10": -2.36, "r²SCAN": -2.4, "PBEsol": -2.08, "LDA": -2.04, "HSE06": -1.97, "methods_agree_on_the_sign": "yes"}, "the polar phase's last filled and first empty levels, in eV": {"HSE06": [0.05, -1.92]}}, "phases": {"polar orthorhombic (Pca2₁)": {"search": "PET-MAD relaxed 51 starts, of which 51 kept this phase, and r²SCAN+rVV10 refined 2.", "r²SCAN+rVV10": {"a_b_c_A": [5.317, 5.156, 5.178], "volume_per_cation_site_A3": 35.49, "by_element": {"Ce": {"coordination": 6.8, "bond_A": 2.278, "bader_charge_e": 2.41}, "Hf": {"coordination": 6.7, "bond_A": 2.139, "bader_charge_e": 2.73}, "Zr": {"coordination": 6.7, "bond_A": 2.155, "bader_charge_e": 2.69}, "O": {"coordination": 3.3, "bond_A": 2.171, "bader_charge_e": -1.32}}, "mean_anion_shifts_from_fluorite_A": {"tetragonal_along_a": 0.317, "polar_along_c": 0.228, "antipolar_along_c": 0.232}, "rms_shift_from_the_pure_phase_A": 0.16}, "r²SCAN": {"a_b_c_A": [5.336, 5.167, 5.191]}, "PBEsol": {"a_b_c_A": [5.301, 5.149, 5.17]}, "LDA": {"a_b_c_A": [5.247, 5.113, 5.133]}, "gap_eV": {"r²SCAN+rVV10": 2.22, "r²SCAN": 2.18, "PBEsol": 1.95, "LDA": 2.01, "HSE06": 3.75}}, "monoclinic (P2₁/c)": {"search": "PET-MAD relaxed 51 starts, of which 47 kept this phase, and r²SCAN+rVV10 refined 2.", "not_found": "In r²SCAN+rVV10 it distorted past our own limits for counting it as that phase. It ended 0.27 Å rms from the pure monoclinic phase, with 4 atoms over 0.7 Å from its sites, and 42% of the way to the tetragonal phase. That end lies at +3.0 meV per formula unit from the polar phase."}, "antipolar orthorhombic (Pbca)": {"search": "PET-MAD relaxed 51 starts, of which 51 kept this phase, and r²SCAN+rVV10 refined 2.", "r²SCAN+rVV10": {"a_b_c_A": [5.31, 5.14, 5.172], "volume_per_cation_site_A3": 35.29, "by_element": {"Ce": {"coordination": 6.8, "bond_A": 2.276, "bader_charge_e": 2.41}, "Hf": {"coordination": 6.8, "bond_A": 2.143, "bader_charge_e": 2.73}, "Zr": {"coordination": 6.8, "bond_A": 2.158, "bader_charge_e": 2.69}, "O": {"coordination": 3.4, "bond_A": 2.173, "bader_charge_e": -1.32}}}, "r²SCAN": {"a_b_c_A": [5.321, 5.154, 5.187]}, "PBEsol": {"a_b_c_A": [5.295, 5.135, 5.165]}, "LDA": {"a_b_c_A": [5.25, 5.101, 5.126]}, "gap_eV": {"r²SCAN+rVV10": 2.33, "r²SCAN": 2.29, "PBEsol": 2.04, "LDA": 2.08, "HSE06": 3.85}, "last_filled_and_first_empty_levels'_shifts_from_the_polar_phase_eV": {"HSE06": [-0.1, 0.0]}}, "tetragonal (P4₂/nmc)": {"search": "PET-MAD relaxed 67 starts, of which 67 kept this phase, and r²SCAN+rVV10 refined 12.", "r²SCAN+rVV10": {"a_b_c_A": [5.268, 5.159, 5.167], "volume_per_cation_site_A3": 35.11, "by_element": {"Ce": {"coordination": 7.6, "bond_A": 2.309, "bader_charge_e": 2.41}, "Hf": {"coordination": 6.5, "bond_A": 2.142, "bader_charge_e": 2.73}, "Zr": {"coordination": 6.5, "bond_A": 2.155, "bader_charge_e": 2.69}, "O": {"coordination": 3.4, "bond_A": 2.184, "bader_charge_e": -1.32}}, "rms_shift_from_the_pure_phase_A": 0.16, "share_of_Hf_and_Zr_with_eight_bonds_of_those_that_vacancies_allow": 0.79}, "r²SCAN": {"a_b_c_A": [5.304, 5.179, 5.18]}, "PBEsol": {"a_b_c_A": [5.239, 5.146, 5.155]}, "LDA": {"a_b_c_A": [5.165, 5.106, 5.113]}, "gap_eV": {"r²SCAN+rVV10": 2.35, "r²SCAN": 2.27, "PBEsol": 2.12, "LDA": 2.21, "HSE06": 3.82}, "last_filled_and_first_empty_levels'_shifts_from_the_polar_phase_eV": {"HSE06": [-0.08, -0.01]}}, "non-polar orthorhombic (Pbcn)": {"search": "PET-MAD relaxed 27 starts, of which 0 kept this phase, and r²SCAN+rVV10 refined 2.", "not_found": "In r²SCAN+rVV10 it relaxed to a structure nearer to the tetragonal phase. It ended 0.15 Å rms from the pure tetragonal phase, with 0 atoms over 0.7 Å from its sites, and 9% of the way to the polar phase. That end lies at +0.9 meV per formula unit from the polar phase."}}, "r²SCAN+rVV10_structure_of_the_polar_phase": {"cell_A": [[10.634, 0.0, 0.0], [0.0, 10.313, 0.0], [0.0, 0.0, 10.357]], "fractional_positions": {"Ce": "0.0157 0.0028 0.0029; 0.2388 0.4997 0.2571; 0.4876 0.2439 0.2481; 0.5050 0.5048 0.5100; 0.4915 0.7540 0.7574; 0.7430 0.4999 0.2572; 0.7473 0.4954 0.7614; 0.7557 0.7507 0.0084", "Hf": "0.0166 0.0076 0.4965; 0.9837 0.2419 0.7445; 0.0112 0.5110 0.5030; 0.9900 0.7412 0.2556; 0.2592 0.2401 0.4998; 0.2637 0.7491 0.5016; 0.4814 0.2381 0.7486; 0.5067 0.5041 0.9987; 0.4871 0.7429 0.2494; 0.7347 0.0150 0.7397; 0.7653 0.2384 0.9948; 0.7681 0.2342 0.4936", "Zr": "0.9855 0.2430 0.2484; 0.0161 0.5117 0.9951; 0.9865 0.7458 0.7454; 0.2388 0.0063 0.2505; 0.2315 0.0118 0.7445; 0.2623 0.2407 0.9894; 0.2308 0.5108 0.7487; 0.2647 0.7404 0.0050; 0.5154 0.0123 0.9967; 0.5137 0.0082 0.4957; 0.7374 0.0072 0.2501; 0.7650 0.7470 0.5022", "O": "0.1393 0.1442 0.1274; 0.1130 0.1430 0.3753; 0.1314 0.1469 0.6232; 0.1170 0.1505 0.8680; 0.0625 0.4021 0.1652; 0.1565 0.3972 0.4341; 0.0648 0.4112 0.6776; 0.1755 0.4073 0.9210; 0.1314 0.6473 0.1242; 0.1132 0.6449 0.3827; 0.1345 0.6457 0.6242; 0.1154 0.6448 0.8733; 0.0814 0.9020 0.1869; 0.1832 0.9119 0.4305; 0.0677 0.9117 0.6721; 0.1856 0.9026 0.9153; 0.3808 0.0976 0.1179; 0.3616 0.1090 0.3778; 0.3834 0.1153 0.6199; 0.3649 0.1063 0.8680; 0.3190 0.3425 0.1499; 0.3910 0.3591 0.4023; 0.3219 0.3512 0.6626; 0.4254 0.3422 0.9149; 0.3895 0.6138 0.1241; 0.3635 0.6265 0.3769; 0.3718 0.6159 0.6301; 0.3588 0.6051 0.8817; 0.3233 0.8419 0.1816; 0.4332 0.8487 0.4225; 0.3184 0.8568 0.6657; 0.4262 0.8460 0.9400; 0.6414 0.1326 0.1153; 0.6200 0.1300 0.3735; 0.6368 0.1495 0.6206; 0.6123 0.1459 0.8694; 0.5611 0.4139 0.1689; 0.6556 0.3787 0.4192; 0.5712 0.3986 0.6861; 0.6720 0.3996 0.9432; 0.6260 0.6423 0.1298; 0.6184 0.6474 0.3771; 0.6385 0.6439 0.6257; 0.6106 0.6290 0.8822; 0.5822 0.8986 0.1635; 0.6833 0.9051 0.4196; 0.5731 0.9213 0.6627; 0.6660 0.9083 0.8992; 0.8836 0.1128 0.1259; 0.8683 0.1085 0.3726; 0.8863 0.1043 0.6190; 0.8585 0.1163 0.8643; 0.8200 0.3340 0.1621; 0.9114 0.3582 0.4072; 0.8292 0.3359 0.6531; 0.9188 0.3523 0.9068; 0.8931 0.6128 0.1296; 0.8714 0.6177 0.3834; 0.8909 0.6159 0.6251; 0.8761 0.6114 0.8795; 0.8385 0.8548 0.1791; 0.9342 0.8477 0.4260; 0.8170 0.8478 0.6727; 0.9249 0.8468 0.9100"}}, "notes_on_the_results": {"doubts": ["Of the Hf and Zr that could have eight bonds in the tetragonal cell, fewer keep them in r²SCAN (50%) than in r²SCAN+rVV10 (79%). So that cell has distorted there, and part of the difference between the functionals is one of structure."]}, "run_times": ["one phase's search with PET-MAD, and its r²SCAN+rVV10 relaxations in our DFT code, 20 runs (96 atoms): 128 to 1,794 s each on 8 vCPUs (AMD EPYC, Intel Xeon).", "tighter r²SCAN+rVV10 relaxations of the phases in our DFT code, 11 runs (96 atoms): 81 to 243 s each on 8 vCPUs (Intel Xeon).", "r²SCAN+rVV10 single points in our DFT code, with a search for lower electronic states and Bader charges (96 atoms): 1,090 s on 16 vCPUs (Intel Xeon 6975P-C).", "the phases, bands and saddle relaxed again in r²SCAN, in our DFT code, with steps from PET-MAD (96 atoms): 969 s on 8 vCPUs (AMD EPYC).", "tighter r²SCAN relaxations of the phases in our DFT code (96 atoms): 181 s on 8 vCPUs (AMD EPYC).", "r²SCAN single points in our DFT code, with a search for lower electronic states (96 atoms): 574 s on 16 vCPUs (AMD EPYC 9755).", "the phases, bands and saddle relaxed again in PBEsol, in our DFT code, with steps from PET-MAD (96 atoms): 895 s on 8 vCPUs (AMD EPYC).", "tighter PBEsol relaxations of the phases in our DFT code (96 atoms): 207 s on 8 vCPUs (Intel Xeon).", "PBEsol single points in our DFT code, with a search for lower electronic states (96 atoms): 554 s on 16 vCPUs (Intel Xeon Platinum 8488C).", "the phases, bands and saddle relaxed again in LDA, in our DFT code, with steps from PET-MAD (96 atoms): 2,274 s on 8 vCPUs (Intel Xeon).", "tighter LDA relaxations of the phases in our DFT code (96 atoms): 395 s on 8 vCPUs (Intel Xeon).", "LDA single points in our DFT code, with a search for lower electronic states (96 atoms): 312 s on 16 vCPUs (AMD EPYC 9755).", "HSE06 single points in our DFT code, with a search for lower electronic states (96 atoms): 82 s on one H100.", "r²SCAN+rVV10 single points in our DFT code, with a search for lower electronic states, 2 runs (96 atoms): 164 s each on 16 vCPUs (Intel Xeon)."]}